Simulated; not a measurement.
{"formula": "B4C", "space_group": "Cm", "property": "point defect", "of": {"defect": "C vacancy", "site": ["C", "2a", 0.1965, 0, 0.9945]}, "method": {"name": "HSE06 supercell at one k-point, with the atoms relaxed from where r²SCAN left them after a search in PBEsol, and corrected for its size, with r²SCAN's changes of energy in a larger supercell of 315 atoms", "program": "VASP 6.6.1, with our DFT code for the band gap and the permittivities, and pydefect 0.10.1 for the correction", "known_error": "This sort of defect wasn't checked systematically, but donors' levels deeper than 0.1 eV were 0.3 eV from measured ones on average, and anion vacancies' 0.5 eV; those tests had no larger supercell and no relaxation in the hybrid."}, "notes": ["The remaining notes are on the crystal's structure and ground state.", "The gap in r²SCAN is typically 20 to 30% too narrow, by our tests."], "caution": "Some of these results are doubtful; see the notes after them.", "structure": {"cell": {"a": 8.753, "b": 5.594, "c": 5.045, "beta": 118.8}, "sites": [["B", "2a", 0, 0, 0], ["B", "2a", 0.1853, 0, 0.6569], ["B", "2a", 0.3835, 0, 0.6313], ["B", "2a", 0.694, 0, 0.8085], ["B", "4b", 0.0249, 0.1625, 0.324], ["B", "4b", 0.1327, 0.2567, 0.1186], ["B", "4b", 0.251, 0.2543, 0.5142], ["B", "4b", 0.3567, 0.161, 0.3041], ["C", "2a", 0.1965, 0, 0.9945], ["C", "2a", 0.5729, 0, 0.9234], ["C", "2a", 0.8176, 0, 0.701]], "relaxed_in": "r²SCAN", "starting_structure": "a calculated one from the Alexandria database"}, "values": {"host_band_gap_eV": 3.79, "stable_charges": null, "transition_levels": [{"charges": "0/-1", "above_valence_band_eV": null, "below_conduction_band_eV": null}, {"charges": "-1/-2", "above_valence_band_eV": null, "below_conduction_band_eV": null}]}, "ground_state": {"method": "r²SCAN", "program": "our DFT code", "energy_above_hull_meV_per_atom": 0, "magnetic_order": "none"}, "notes_on_the_results": {"notes": ["Charges from +2 to −4 were calculated, in a supercell of 120 atoms whose images lie 10.1 Å apart. There, at one mean-value k-point, away from Γ, VASP relaxed 50 defect structures with PBEsol, and then, with r²SCAN, the best at each charge that the defect held. A relaxation stops, often at its first step in the second functional, once it is predicted to gain under 4 meV more in the first or 8 meV in the second, and that gain is counted. One that runs out of steps may have up to 50 meV left. The size correction (after Kumagai and Oba) uses a static permittivity of 7.3 to 8.2 by axis. Each of three sites of C had its own search through the charges. The numbers here are for the site C1, on which the defect costs least in r²SCAN, to within 0.1 eV, in mid-gap.", "VASP then relaxed the perfect cell and seven of the defect's structures in HSE06, on the same lattice. The perfect cell's atoms hardly moved. The valence-band top is the perfect cell's highest level, moved by r²SCAN's step from its k-point to the true top. The gap of 3.79 eV is HSE06's by our DFT code on r²SCAN's structure, less the 0.01 eV by which relaxing narrowed it at the cell's k-point.", "The study in r²SCAN has these doubts. The closed shell at a charge of 0 came out unstable beside a stable open one, from whose structure it wasn't started. So a lower form or spin of it may have been missed, and its energy and levels aren't settled. A separate search, for the crystal's doping limits or its neutral vacancies, which our DFT code relaxed from a learned potential's guesses, found this defect lower without the larger supercell, with a formation energy at the valence-band top of 2.06 eV at a charge of +2, 1.90 eV at +1, 2.35 eV at 0 and 3.71 eV at −1, though perhaps on another site. So a stable charge or a level may be missing or wrong here. The hybrid started only from its structures, so a level beside a charge of 0 isn't settled here either.", "A carrier is widely spread in the hybrid. In so small a cell its exchange with itself and the size correction then make its level too deep, so that isn't settled. In our tests such acceptors came out 0.15 to 0.35 eV deeper than measured.", "With r²SCAN, VASP also relaxed the states that are stable or nearly so in a larger supercell, of 315 atoms whose images lie 13.3 Å apart, and corrected them likewise. That changed their energies by +0.03 eV at +2, +0.07 eV at +1, +0.07 eV at 0, +0.02 eV at −1 and −0.04 eV at −2. HSE06 wasn't run in that cell, and its energies at those charges are given the same changes.", "As the Fermi level rises through the gap, the defect's charge seems to go from 0 to −1, then −2. (0/−1) isn't settled, and came out 0.37 eV above the valence-band top and 3.42 eV below the conduction-band bottom. (−1/−2) isn't settled, and came out 0.76 eV above the valence-band top and 3.03 eV below the conduction-band bottom. No positive state was found to be stable in the gap (though the crossing (+2/0) lies only 0.02 eV inside the valence band).", "Counting from the valence-band top, the study from r²SCAN's energies, in HSE06's gap of 3.80 eV on r²SCAN's structure, has (+2/−1) at 0.34 eV; (−1/−2) at 0.53 eV. Not all of that study's levels are settled.", "At a charge of 0, one B atom nearby moves 3.0 Å, into the empty site, and then has 6 B at 1.66 to 1.82 Å. At a charge of −1, with one unpaired electron, one B atom nearby moves 3.0 Å, into the empty site, and then has 6 B at 1.70 to 1.78 Å. At a charge of −2, one B atom nearby moves 3.0 Å, into the empty site, and then has 6 B at 1.68 to 1.80 Å.", "At a charge of +2 it can rearrange, but the best such structure that was found misses being stable by 0.04 eV where it comes nearest: its 6 nearest B (at first 1.66 to 1.76 Å away) move by 0.1 to 0.3 Å outwards.", "The defect's own relaxation in HSE06 gained 0.01 eV at +2, 0.01 eV at +1, 0.09 eV at 0, 0.02 eV at −1, 0.01 eV at −2, 0.01 eV at −3 and 0.01 eV at −4. At a charge of −1 a carrier has a wide orbital, which in so small a cell gains up to 0.15 eV too much by exchange with itself, so it may be bound that much less.", "The following capture's numbers are only for information, and aren't settled, since its level isn't. At a charge of −1 the defect can capture an electron from the conduction-band bottom, which frees 3.03 eV. The atoms then move, by 0.5 amu^½ Å in mass-weighted distance, and give 0.21 eV to phonons, so the emission peaks at 2.83 eV. Of that relaxation, 0.04 eV is the correction for the cell's size, mostly for the ions' polarisation beyond it. The motion and its forces are only those within the cell. By the forces that set off that motion, the phonons' mean energy is 108 meV, and so the Huang–Rhys factor is 1.9. That makes the band 0.35 eV wide at half its height in the cold, and 0.36 eV at 300 K. The two states' parabolas cross 9.6 eV up, which is the classical barrier to capture without light. Any error in HSE06's gap passes into these energies.", "The levels on the other sites are only for information, and are from r²SCAN's energies in the first supercell, counted from HSE06's valence-band top. On C2 it costs 1.07 eV more in mid-gap, and has (+1/0) at 0.25 eV; (0/−1) at 1.40 eV; (−1/−2) at 2.44 eV. On C3 it costs 1.22 eV more in mid-gap, and has (+1/0) at 0.50 eV; (0/−1) at 1.46 eV; (−1/−2) at 2.44 eV. Another site is within 0.1 eV of the cheapest somewhere in the gap, and its acceptor and deepest levels may differ from the reported site's by over 0.25 eV, so the real crystal may have both sites' levels.", "At a charge of 0, −1 and −2 it has in effect become B on C's site beside a vacancy of B. No barrier to that change was calculated, so a plain vacancy may persist, with other levels. Only the nearest neighbours are listed, so longer bonds may be left out. An element's sites are numbered in the order in which the structure lists them.", "HSE06 often makes so wide a gap too narrow, by a few tenths of an eV or, in the widest, by over 2 eV, so levels may lie further from one edge or both than is given, and one just inside the true gap may be missed."]}, "run_times": {"this_property": ["Our DFT code, r²SCAN single point (15 atoms, 80 k-points): 5 s on 4 vCPUs (AMD EPYC).", "Our DFT code, HSE06 single point with band energies (15 atoms, 60 k-points, bands at 4 k-points): 23 s on 16 vCPUs (AMD EPYC).", "Our DFT code, r²SCAN single point with band energies (15 atoms, 180 k-points, bands at 4 k-points): 7 s on 4 vCPUs (AMD EPYC).", "Our DFT code, r²SCAN DFPT Γ-point phonons, permittivity and Born charges with their ground state (15 atoms, 80 k-points, 80-point k-mesh for the density and further k-points of its own for the field's response): 17 s on 16 vCPUs (AMD EPYC).", "pydefect, finite-size charge corrections, 67 runs: 2 to 4 s each on 4 vCPUs, summing to 2.8 min.", "Its runs, timed or not, include those on the perfect crystal, and the semilocal search for the defect's structures."]}}